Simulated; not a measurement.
{"series": "The N–Nb system: Hall coefficients", "what_changes": "the structure, and the share of Nb where the formulas differ", "about": "These values are gathered from the members' own records, and the series may have further members that aren't given here. A pair of members is compared in the methods that have both. The methods disagree on it if two put it in opposite orders, each by more than any stated margin, and it's otherwise too close to tell if one is within that margin. Signs are counted likewise. A percentage is null where the mean size is within the margin. Agreement between methods doesn't show that they're right.", "quantities": [{"quantity": "the mean weak-field Hall coefficient at 295 K, for equal mean free paths, in 1e-10 m³/C", "methods_and_checks": ["Plane-wave PAW DFT, on perfect crystals at zero pressure, some of which may really be disordered, or stable only at another pressure or temperature. The main method is r²SCAN. Every method takes the main one's 0 K lattice. The transport is semiclassical, and the scattering isn't calculated: all states are assumed to have equal paths. The mean is a third of the Hall tensor's trace, and is negative for electrons. Our Hall coefficients missed their lab check, which was fixed beforehand for equal paths. In 15 nonmagnetic compounds at room temperature, two of them silicides and none an aluminide, the main method's differed from the measured ones by a median 59%, with one sign wrong, and 5 of 14 elements' signs were wrong too. For equal times the compounds' differed by 57%, with no sign wrong. With the phonons' own scattering they differed by 39%, with no sign wrong, in the 14 that gave a value. Most of the measurements are of films or were read off figures, and three doubtful ones were left out. Other studies of three of our worst misses, which we looked for only afterwards, differ from those used by up to tenfold and lie nearer to ours, so these figures may overstate our errors up to twofold."], "members": [{"member": "Nb4N5 (I4/m)", "note": "In HSE06 the program warned of a possible lower state, with a gap or unpaired spins, though true metals can get that warning too. None was searched for. In r²SCAN its ρλ differs 4.9-fold between directions, so a polycrystal's Hall coefficient can lie far from this mean.", "r²SCAN": -5.43, "PBEsol": -4.77, "LAK": -5.74, "HSE06": -6.73, "r²SCAN with spin–orbit coupling": -5.43}, {"member": "Nb5N6 (P6_3/mcm)", "note": "In HSE06 the program warned of a possible lower state, with a gap or unpaired spins, though true metals can get that warning too. None was searched for. For a field along at least one axis, the Hall coefficient's sign depends on the scattering.", "r²SCAN": -3.69, "PBEsol": -4.35, "LAK": -3.61, "HSE06": -3.16, "r²SCAN with spin–orbit coupling": -3.87}, {"member": "NbN (P-6m2)", "note": "In HSE06 its Fermi surface is small, so a slight shift of its bands or slight doping could change these values greatly.", "r²SCAN": 46.8, "PBEsol": 26.9, "LAK": 78.0, "HSE06": 78.7, "r²SCAN with spin–orbit coupling": 50.4}, {"member": "NbN (P6_3/mmc)", "note": "For a field along at least one axis, the Hall coefficient's sign depends on the scattering.", "r²SCAN": 4.86, "PBEsol": 3.86, "LAK": 5.85, "HSE06": 6.96, "r²SCAN with spin–orbit coupling": 4.82}, {"member": "Nb4N3 (I4/mmm)", "note": "For a field along at least one axis, the Hall coefficient's sign depends on the scattering. In r²SCAN its bands' parts of the mean Hall coefficient for equal paths nearly cancel, so unequal scattering could change even its sign.", "r²SCAN": 0.311, "PBEsol": 0.481, "LAK": 0.164, "HSE06": 0.162, "r²SCAN with spin–orbit coupling": 0.312}], "agreement": {"margin": 0.05, "all methods": {"on_each_member's_sign": {"agree": 5, "disagree": 0}, "on_each_pair's_order": {"agree": 10, "disagree": 0}}, "PBEsol against r²SCAN": {"on_each_member's_sign": {"agree": 5, "disagree": 0}, "on_each_pair's_order": {"agree": 10, "disagree": 0}, "mean_difference": -4.15, "mean_absolute_difference_as_percent_of_the_mean_size": 36.7, "mean_absolute_difference_in_changes_between_members_as_percent_of_their_mean_size": 37.4}, "LAK against r²SCAN": {"on_each_member's_sign": {"agree": 5, "disagree": 0}, "on_each_pair's_order": {"agree": 10, "disagree": 0}, "mean_difference": 6.36, "mean_absolute_difference_as_percent_of_the_mean_size": 53.6, "mean_absolute_difference_in_changes_between_members_as_percent_of_their_mean_size": 56.8}, "HSE06 against r²SCAN": {"on_each_member's_sign": {"agree": 5, "disagree": 0}, "on_each_pair's_order": {"agree": 10, "disagree": 0}, "mean_difference": 6.62, "mean_absolute_difference_as_percent_of_the_mean_size": 58.9, "mean_absolute_difference_in_changes_between_members_as_percent_of_their_mean_size": 60.7}, "r²SCAN with spin–orbit coupling against r²SCAN": {"on_each_member's_sign": {"agree": 5, "disagree": 0}, "on_each_pair's_order": {"agree": 10, "disagree": 0}, "mean_difference": 0.676, "mean_absolute_difference_as_percent_of_the_mean_size": 6.3, "mean_absolute_difference_in_changes_between_members_as_percent_of_their_mean_size": 6.7}}}, {"quantity": "the mean weak-field Hall coefficient at 295 K, for equal relaxation times, in 1e-10 m³/C", "methods_and_checks": ["Plane-wave PAW DFT, on perfect crystals at zero pressure, some of which may really be disordered, or stable only at another pressure or temperature. The main method is r²SCAN. Every method takes the main one's 0 K lattice. The transport is semiclassical, and the scattering isn't calculated: all states are assumed to have equal times. The mean is a third of the Hall tensor's trace, and is negative for electrons. Our Hall coefficients missed their lab check, which was fixed beforehand for equal paths. In 15 nonmagnetic compounds at room temperature, two of them silicides and none an aluminide, the main method's differed from the measured ones by a median 59%, with one sign wrong, and 5 of 14 elements' signs were wrong too. For equal times the compounds' differed by 57%, with no sign wrong. With the phonons' own scattering they differed by 39%, with no sign wrong, in the 14 that gave a value. Most of the measurements are of films or were read off figures, and three doubtful ones were left out. Other studies of three of our worst misses, which we looked for only afterwards, differ from those used by up to tenfold and lie nearer to ours, so these figures may overstate our errors up to twofold."], "members": [{"member": "Nb4N5 (I4/m)", "note": "In HSE06 the program warned of a possible lower state, with a gap or unpaired spins, though true metals can get that warning too. None was searched for. In r²SCAN its ρλ differs 4.9-fold between directions, so a polycrystal's Hall coefficient can lie far from this mean.", "r²SCAN": -3.09, "PBEsol": -2.89, "LAK": -3.16, "HSE06": -3.67, "r²SCAN with spin–orbit coupling": -3.07}, {"member": "Nb5N6 (P6_3/mcm)", "note": "In HSE06 the program warned of a possible lower state, with a gap or unpaired spins, though true metals can get that warning too. None was searched for. For a field along at least one axis, the Hall coefficient's sign depends on the scattering.", "r²SCAN": -5.35, "PBEsol": -5.75, "LAK": -5.29, "HSE06": -5.1, "r²SCAN with spin–orbit coupling": -5.43}, {"member": "NbN (P-6m2)", "note": "In HSE06 its Fermi surface is small, so a slight shift of its bands or slight doping could change these values greatly.", "r²SCAN": 101.0, "PBEsol": 48.0, "LAK": 209.0, "HSE06": 378.0, "r²SCAN with spin–orbit coupling": 121.0}, {"member": "NbN (P6_3/mmc)", "note": "For a field along at least one axis, the Hall coefficient's sign depends on the scattering.", "r²SCAN": 2.15, "PBEsol": 1.32, "LAK": 3.19, "HSE06": 4.31, "r²SCAN with spin–orbit coupling": 1.98}, {"member": "Nb4N3 (I4/mmm)", "note": "For a field along at least one axis, the Hall coefficient's sign depends on the scattering. In r²SCAN its bands' parts of the mean Hall coefficient for equal paths nearly cancel, so unequal scattering could change even its sign.", "r²SCAN": -0.025, "PBEsol": -0.002, "LAK": -0.086, "HSE06": -0.077, "r²SCAN with spin–orbit coupling": 0.048}], "agreement": {"margin": 0.05, "all methods": {"on_each_member's_sign": {"agree": 4, "disagree": 0, "too_close_to_tell": 1}, "on_each_pair's_order": {"agree": 10, "disagree": 0}}, "PBEsol against r²SCAN": {"on_each_member's_sign": {"agree": 4, "disagree": 0, "too_close_to_tell": 1}, "on_each_pair's_order": {"agree": 10, "disagree": 0}, "mean_difference": -10.8, "mean_absolute_difference_as_percent_of_the_mean_size": 48.8, "mean_absolute_difference_in_changes_between_members_as_percent_of_their_mean_size": 49.2}, "LAK against r²SCAN": {"on_each_member's_sign": {"agree": 4, "disagree": 0, "too_close_to_tell": 1}, "on_each_pair's_order": {"agree": 10, "disagree": 0}, "mean_difference": 21.8, "mean_absolute_difference_as_percent_of_the_mean_size": 97.9, "mean_absolute_difference_in_changes_between_members_as_percent_of_their_mean_size": 99.7}, "HSE06 against r²SCAN": {"on_each_member's_sign": {"agree": 4, "disagree": 0, "too_close_to_tell": 1}, "on_each_pair's_order": {"agree": 10, "disagree": 0}, "mean_difference": 55.8, "mean_absolute_difference_as_percent_of_the_mean_size": 250.9, "mean_absolute_difference_in_changes_between_members_as_percent_of_their_mean_size": 255.7}, "r²SCAN with spin–orbit coupling against r²SCAN": {"on_each_member's_sign": {"agree": 4, "disagree": 0, "too_close_to_tell": 1}, "on_each_pair's_order": {"agree": 10, "disagree": 0}, "mean_difference": 3.97, "mean_absolute_difference_as_percent_of_the_mean_size": 18.2, "mean_absolute_difference_in_changes_between_members_as_percent_of_their_mean_size": 18.6}}}, {"quantity": "the transverse magnetoresistance at 295 K, in 10 T and for a path of 10 nm, in %", "methods_and_checks": ["Plane-wave PAW DFT, on perfect crystals at zero pressure, some of which may really be disordered, or stable only at another pressure or temperature. The main method is r²SCAN. Every method takes the main one's 0 K lattice. The transport is semiclassical, and the scattering isn't calculated: all states are assumed to have equal paths. It's a mean over three axes at right angles, and has no lab check."], "members": [{"member": "Nb4N5 (I4/m)", "note": "In HSE06 the program warned of a possible lower state, with a gap or unpaired spins, though true metals can get that warning too. None was searched for.", "r²SCAN": 0.8, "PBEsol": 0.78, "LAK": 0.82, "HSE06": 0.82, "r²SCAN with spin–orbit coupling": 0.79}, {"member": "Nb5N6 (P6_3/mcm)", "note": "In HSE06 the program warned of a possible lower state, with a gap or unpaired spins, though true metals can get that warning too. None was searched for.", "r²SCAN": 2.3, "PBEsol": 2.3, "LAK": 2.2, "HSE06": 2.2, "r²SCAN with spin–orbit coupling": 2.5}, {"member": "NbN (P-6m2)", "note": "In HSE06 its Fermi surface is small, so a slight shift of its bands or slight doping could change these values greatly.", "r²SCAN": 1.1, "PBEsol": 0.82, "LAK": 1.4, "HSE06": 1.6, "r²SCAN with spin–orbit coupling": 1.1}, {"member": "NbN (P6_3/mmc)", "r²SCAN": 0.31, "PBEsol": 0.29, "LAK": 0.34, "HSE06": 0.36, "r²SCAN with spin–orbit coupling": 0.31}, {"member": "Nb4N3 (I4/mmm)", "r²SCAN": 0.85, "PBEsol": 0.96, "LAK": 0.8, "HSE06": 0.76, "r²SCAN with spin–orbit coupling": 0.75}], "agreement": {"margin": 0.01, "all methods": {"on_each_member's_sign": {"agree": 5, "disagree": 0}, "on_each_pair's_order": {"agree": 8, "disagree": 2}}, "PBEsol against r²SCAN": {"on_each_member's_sign": {"agree": 5, "disagree": 0}, "on_each_pair's_order": {"agree": 9, "disagree": 1}, "mean_difference": -0.042, "mean_absolute_difference_as_percent_of_the_mean_size": 8.0, "mean_absolute_difference_in_changes_between_members_as_percent_of_their_mean_size": 18.7}, "LAK against r²SCAN": {"on_each_member's_sign": {"agree": 5, "disagree": 0}, "on_each_pair's_order": {"agree": 9, "disagree": 1}, "mean_difference": 0.04, "mean_absolute_difference_as_percent_of_the_mean_size": 9.3, "mean_absolute_difference_in_changes_between_members_as_percent_of_their_mean_size": 20.6}, "HSE06 against r²SCAN": {"on_each_member's_sign": {"agree": 5, "disagree": 0}, "on_each_pair's_order": {"agree": 9, "disagree": 1}, "mean_difference": 0.076, "mean_absolute_difference_as_percent_of_the_mean_size": 14.2, "mean_absolute_difference_in_changes_between_members_as_percent_of_their_mean_size": 31.3}, "r²SCAN with spin–orbit coupling against r²SCAN": {"on_each_member's_sign": {"agree": 5, "disagree": 0}, "on_each_pair's_order": {"agree": 9, "disagree": 1}, "mean_difference": 0.018, "mean_absolute_difference_as_percent_of_the_mean_size": 5.8, "mean_absolute_difference_in_changes_between_members_as_percent_of_their_mean_size": 14.3}}}, {"quantity": "the mean weak-field Hall coefficient at 295 K, for the phonons' own scattering, in 1e-10 m³/C", "methods_and_checks": ["Plane-wave PAW DFT, on perfect crystals at zero pressure, some of which may really be disordered, or stable only at another pressure or temperature. The main method is r²SCAN. The linearised Boltzmann equation was solved at 295 K, at each functional's own 0 K lattice and without spin–orbit coupling, with harmonic phonons and their couplings from density-functional perturbation theory. It leaves out thermal expansion, anharmonicity, defects and all other scattering. The mean is a third of the Hall tensor's trace, and is negative for electrons. Our Hall coefficients missed their lab check, which was fixed beforehand for equal paths. In 15 nonmagnetic compounds at room temperature, two of them silicides and none an aluminide, the main method's differed from the measured ones by a median 59%, with one sign wrong, and 5 of 14 elements' signs were wrong too. For equal times the compounds' differed by 57%, with no sign wrong. With the phonons' own scattering they differed by 39%, with no sign wrong, in the 14 that gave a value. Most of the measurements are of films or were read off figures, and three doubtful ones were left out. Other studies of three of our worst misses, which we looked for only afterwards, differ from those used by up to tenfold and lie nearer to ours, so these figures may overstate our errors up to twofold."], "members": [{"member": "NbN (P-6m2)", "note": "In HSE06 its Fermi surface is small, so a slight shift of its bands or slight doping could change these values greatly.", "r²SCAN": 118.0, "PBEsol": 45.3, "RPBE": 72.7}, {"member": "NbN (P6_3/mmc)", "r²SCAN": 0.179, "PBEsol": 0.533, "RPBE": 0.201}, {"member": "Nb4N3 (I4/mmm)", "note": "In r²SCAN the program warned that its phonons hadn't converged with their meshes.", "r²SCAN": 0.564}], "agreement": {"margin": 0.05, "all methods": {"on_each_member's_sign": {"agree": 2, "disagree": 0}, "on_each_pair's_order": {"agree": 1, "disagree": 0}}, "PBEsol against r²SCAN": {"on_each_member's_sign": {"agree": 2, "disagree": 0}, "on_each_pair's_order": {"agree": 1, "disagree": 0}, "mean_difference": -36.2, "mean_absolute_difference_as_percent_of_the_mean_size": 61.8, "mean_absolute_difference_in_changes_between_members_as_percent_of_their_mean_size": 62.0}, "RPBE against r²SCAN": {"on_each_member's_sign": {"agree": 2, "disagree": 0}, "on_each_pair's_order": {"agree": 1, "disagree": 0}, "mean_difference": -22.6, "mean_absolute_difference_as_percent_of_the_mean_size": 38.4, "mean_absolute_difference_in_changes_between_members_as_percent_of_their_mean_size": 38.5}}}]}